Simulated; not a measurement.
{"formula": "La2NiTiO6", "space_group": "P2_1/c", "property": "Raman spectrum", "method": {"name": "harmonic modes at Γ, from force constants by displacements in r²SCAN+U, and Raman tensors by perturbation theory in PBEsol, with Placzek's formula for a powder's areas at 532 nm and 300 K, off resonance", "program": "The DFT code, with our own scripts for the modes, their symmetries and their areas", "known_error": "In our tests on 11 magnets with a gap, ten of them with a U, half of 62 measured Raman lines were met within 1.2%, and nine in ten within 3.8%."}, "notes": ["Strongest means of largest area. Widths aren't calculated, and a narrow line may stand taller.", "At third order the DFT code takes a magnet only in a GGA without a U, whose gap is usually far too narrow, and the response may then be several times too large. So the lines' areas, the permittivity and any longitudinal frequency are unsettled, and nothing that rests on them counts as a value.", "Only a few kinds of bond are examined in naming a mode's motion, so it may also stretch others.", "Scattering by magnons is left out.", "The remaining notes are on the crystal's structure and ground state.", "In our tests on oxides of divalent Mn or Ni, the gap in r²SCAN with a U was mostly too narrow, by up to 1.8 eV.", "r²SCAN+U can choose the wrong magnetic order, or give one to a crystal that really has none."], "caution": "Some of these results are doubtful; see the notes after them.", "structure": {"cell": {"a": 5.552, "b": 5.588, "c": 9.622, "beta": 125.27}, "sites": [["La", "4e", 0.2422, 0.0353, 0.7492], ["Ni", "2a", 0, 0, 0], ["Ti", "2d", 0.5, 0, 0.5], ["O", "4e", 0.1808, 0.2066, 0.4596], ["O", "4e", 0.2521, 0.72, 0.4578], ["O", "4e", 0.3348, 0.0176, 0.2571]], "relaxed_in": "r²SCAN+U (U = 2.4 eV on Ni and 1.4 eV on Ti)", "starting_structure": "a calculated one from the Open Quantum Materials Database"}, "values": {"lines_allowed_by_symmetry": 24, "strongest_line_cm-1": null, "strongest_line_percent_of_area": null, "strongest_line_efficiency_1e-9_per_cm_per_sr": null, "total_efficiency_1e-9_per_cm_per_sr": null, "lines": [{"frequency_cm-1": 88, "symmetry": "Ag", "area_percent_of_strongest": null, "kinetic_energy_and_motion": "La 90%"}, {"frequency_cm-1": 103, "symmetry": "Bg", "area_percent_of_strongest": null, "kinetic_energy_and_motion": "La 96%"}, {"frequency_cm-1": 127, "symmetry": "Ag", "area_percent_of_strongest": null, "kinetic_energy_and_motion": "La 66%, O 34%"}, {"frequency_cm-1": 136, "symmetry": "Ag", "area_percent_of_strongest": null, "kinetic_energy_and_motion": "La 98%"}, {"frequency_cm-1": 141, "symmetry": "Bg", "area_percent_of_strongest": null, "kinetic_energy_and_motion": "La 98%"}, {"frequency_cm-1": 148, "symmetry": "Bg", "area_percent_of_strongest": null, "kinetic_energy_and_motion": "O 76%, La 24%"}, {"frequency_cm-1": 171, "symmetry": "Bg", "area_percent_of_strongest": null, "kinetic_energy_and_motion": "O 62%, La 38%"}, {"frequency_cm-1": 179, "symmetry": "Bg", "area_percent_of_strongest": null, "kinetic_energy_and_motion": "O 69%, La 31%"}, {"frequency_cm-1": 185, "symmetry": "Ag", "area_percent_of_strongest": null, "kinetic_energy_and_motion": "O 57%, La 43%"}, {"frequency_cm-1": 254, "symmetry": "Ag", "area_percent_of_strongest": null, "kinetic_energy_and_motion": "O 99%"}, {"frequency_cm-1": 300, "symmetry": "Ag", "area_percent_of_strongest": null, "kinetic_energy_and_motion": "O 98%"}, {"frequency_cm-1": 309, "symmetry": "Bg", "area_percent_of_strongest": null, "kinetic_energy_and_motion": "O 91%"}, {"frequency_cm-1": 343, "symmetry": "Ag", "area_percent_of_strongest": null, "kinetic_energy_and_motion": "O 99%"}, {"frequency_cm-1": 372, "symmetry": "Bg", "area_percent_of_strongest": null, "kinetic_energy_and_motion": "O 98%"}, {"frequency_cm-1": 419, "symmetry": "Bg", "area_percent_of_strongest": null, "kinetic_energy_and_motion": "O 99%"}, {"frequency_cm-1": 427, "symmetry": "Ag", "area_percent_of_strongest": null, "kinetic_energy_and_motion": "O 100%"}, {"frequency_cm-1": 433, "symmetry": "Ag", "area_percent_of_strongest": null, "kinetic_energy_and_motion": "O 100%"}, {"frequency_cm-1": 482, "symmetry": "Ag", "area_percent_of_strongest": null, "kinetic_energy_and_motion": "O 100%; stretches Ni–O and Ti–O"}, {"frequency_cm-1": 484, "symmetry": "Bg", "area_percent_of_strongest": null, "kinetic_energy_and_motion": "O 100%; stretches Ni–O and Ti–O"}, {"frequency_cm-1": 493, "symmetry": "Ag", "area_percent_of_strongest": null, "kinetic_energy_and_motion": "O 100%; stretches Ni–O and Ti–O"}, {"frequency_cm-1": 502, "symmetry": "Bg", "area_percent_of_strongest": null, "kinetic_energy_and_motion": "O 100%"}, {"frequency_cm-1": 627, "symmetry": "Bg", "area_percent_of_strongest": null, "kinetic_energy_and_motion": "O 98%; stretches Ni–O and Ti–O"}, {"frequency_cm-1": 691, "symmetry": "Bg", "area_percent_of_strongest": null, "kinetic_energy_and_motion": "O 100%; stretches Ti–O and Ni–O"}, {"frequency_cm-1": 710, "symmetry": "Ag", "area_percent_of_strongest": null, "kinetic_energy_and_motion": "O 100%; stretches Ti–O and Ni–O"}], "optical_modes_by_where_symmetry_allows_them": {"Raman": "12Ag + 12Bg", "infrared": "17Au + 16Bu"}, "mean_electronic_permittivity_in_PBEsol": null}, "ground_state": {"method": "r²SCAN+U", "program": "dft", "energy_above_hull_meV_per_atom": 0, "magnetic_order": "antiferromagnetic"}, "notes_on_the_results": {"notes": ["By the unsettled areas, the line of largest area, at 710 cm⁻¹ and of symmetry Ag, has an efficiency of 1552 × 10⁻⁹ per cm and steradian, and 38% of the area of all the lines. Together, they have 4035 × 10⁻⁹ per cm and steradian.", "In the vibration at 710 cm⁻¹, with the largest move of an atom taken as 0.1 Å, the first-order changes of length include +0.10 Å for Ti–O (1.96 to 1.97 Å long), −0.10 to −0.09 Å for Ni–O (2.07 Å long) and −0.02 to +0.01 Å for La–O (2.40 to 2.78 Å long, and changing most at 2.44).", "For the three strongest lines by the unsettled areas, the sites with at least 15% of the kinetic energy are: O1 (34%), O3 (34%) and O2 (32%) in the Ag line at 710 cm⁻¹; O1 (41%), O3 (33%) and O2 (24%) in the Ag line at 300 cm⁻¹; La (43%), O1 (27%) and O2 (25%) in the Ag line at 185 cm⁻¹. An element's sites are numbered in the structure's order.", "With a least direct gap of only 1.48 eV in PBEsol, the Raman strengths are rough, and in our test a gap of 1.2 eV gave ZnO the wrong strongest line. They grow fast as a gap narrows, so any error in the gap shows in them, and a laser of 2.33 eV that is near the real gap, or above it, gives other strengths, by resonance.", "A separate calculation of its harmonic spectrum, by frozen waves, found no imaginary mode at its own wavevectors."]}, "run_times": {"this_property": ["r²SCAN+U finite-difference Γ-point phonons with their ground state (40 atoms, 16 k-points, spin-polarised): 54 min on 16 vCPUs (AMD EPYC).", "PBEsol single point (40 atoms, 16 k-points, spin-polarised): 34 s on 4 vCPUs (AMD EPYC).", "PBEsol single point (40 atoms, 80 k-points, spin-polarised): 28 s on 16 vCPUs (AMD EPYC).", "PBEsol DFPT Raman tensors and χ⁽²⁾ with their ground state (40 atoms, 36 k-points, 96-point k-mesh for the field's response in a reduced basis, spin-polarised): 73 min on 32 vCPUs (AMD EPYC).", "PBEsol single point with band energies, 3 runs (40 atoms, 80 k-points, spin-polarised): from 40 s (bands at 17 k-points) to 58 s (bands at 66 k-points) on 16 vCPUs (AMD EPYC), summing to 2.5 min.", "Together these used 54 vCPU-hours."]}}